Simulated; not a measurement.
{"formula": "CaMg3O4", "space_group": "Pmmm", "property": "relaxed structure and formation energy", "method": {"name": "r²SCAN", "program": "dft", "known_error": "On oxides and halides in our tests, it missed measured formation enthalpies by 0.07 eV per atom and volumes by 1% on average. Its competing phases and elements may have used any of our builds. Put on one zero, their energies agreed within 0.13 meV per atom in nine of ten, but about one magnetic run in fifty ended in another state."}, "notes": ["A learned potential took the relaxation's first steps, and DFT finished it. No distortion of lower symmetry was looked for, except any that an order of spins or orbitals brings, so the crystal may be unstable against one.", "The hull is built from a list of measured and predicted phases of these elements, in the same method. Most of those were relaxed by a learned potential and then loosely by DFT, which in a few left the potential's cell as it was.", "A label such as Mg1 counts that element's sites, in the structure's order.", "The formation energy is relative to fcc Ca, hcp Mg and O₂ molecules.", "The gap in r²SCAN is typically 20 to 30% too narrow, by our tests."], "structure": {"cell": {"a": 3.067, "b": 4.426, "c": 6.198}, "sites": [["Ca", "1a", 0, 0, 0], ["Mg", "1c", 0, 0, 0.5], ["Mg", "2t", 0.5, 0.5, 0.2617], ["O", "1e", 0, 0.5, 0], ["O", "1g", 0, 0.5, 0.5], ["O", "2s", 0.5, 0, 0.2734]], "relaxed_in": "r²SCAN", "before_relaxation": {"source": "a calculated one from the Open Quantum Materials Database", "space_group": "Pmmm", "cell": {"a": 3.064, "b": 4.416, "c": 6.175}, "sites": [["Ca", "1a", 0, 0, 0], ["Mg", "1c", 0, 0, 0.5], ["Mg", "2t", 0.5, 0.5, 0.2614], ["O", "1e", 0, 0.5, 0], ["O", "1g", 0, 0.5, 0.5], ["O", "2s", 0.5, 0, 0.2731]]}}, "values": {"formation_energy_eV_per_atom": -2.933, "energy_above_hull_meV_per_atom": 101, "cohesive_energy_eV_per_atom": 5.26, "band_gap_eV": 4.91, "gap_is_direct": true, "least_direct_gap_eV": 4.91, "density_g_per_cm3": 3.49, "volume_Å3_per_atom": 10.52, "magnetic_order": "none", "dimensions_of_bonding": 3, "is_polar": false, "nearest_neighbours_Å": {"Mg–O": 2.08, "Ca–O": 2.21}, "neighbours": {"Ca": "6 O (2 at 2.21 and 4 at 2.29 Å) [CaO₆ octahedron, angles 84 to 96°]", "Mg1": "6 O (4 at 2.08 and 2 at 2.21 Å) [MgO₆ octahedron, angles 85 to 95°]", "Mg2": "6 O (2 at 2.13, 2 at 2.21 and 2 at 2.23 Å) [MgO₆ octahedron]", "O1": "2 Ca at 2.21 Å and 4 Mg at 2.23 Å", "O2": "6 Mg (4 at 2.13 and 2 at 2.21 Å)", "O3": "4 Mg (2 at 2.08 and 2 at 2.21 Å) and 2 Ca at 2.29 Å"}, "shortest_distances_of_other_pairs_Å": {"Mg–Mg": 2.95, "Ca–Ca": 3.07, "Ca–Mg": 3.1}, "lowest_mixture_of_other_formulas": [{"formula": "MgO", "space_group": "Fm-3m", "share_of_atoms": 0.75, "formation_energy_eV_per_atom": -2.973, "structure_is_from": "the Materials Project"}, {"formula": "CaO", "space_group": "Fm-3m", "share_of_atoms": 0.25, "formation_energy_eV_per_atom": -3.219, "structure_is_from": "the Materials Project"}], "energy_above_that_mixture_meV_per_atom": 101}, "notes_on_the_results": {"notes": ["Through its 6 O, Ca shares edges with 2 Ca and 10 Mg, and corners with 2 Ca (Ca–O–Ca 180°) and 4 Mg. Through its 6 O, Mg1 shares edges with 2 Ca and 10 Mg, and corners with 4 Ca and 2 Mg (Mg–O–Mg 180°). Through its 6 O, Mg2 shares edges with 4 Ca and 8 Mg, and corners with 6 Mg (Mg–O–Mg 176 to 180°).", "Another structure of this formula, one from the Materials Project in space group Pm-3m, lies 53 meV per atom above the crystal.", "No moments survive from a start with parallel spins.", "The band gap is direct, at Γ."]}, "run_times": {"relaxation_and_ground_state": ["The learned potential PET-MAD, first guess at the structure, which DFT may not use (8 atoms): 12 s on 4 vCPUs (AMD EPYC).", "r²SCAN single point, 2 runs (8 atoms): 7 s (108 k-points, spin-polarised) and 8 s (420 k-points) on 4 vCPUs (AMD EPYC).", "r²SCAN relaxation (8 atoms, 108 k-points, 5 steps): 7 s on 4 vCPUs (AMD EPYC).", "r²SCAN single point with band energies, 2 runs (8 atoms, 108 k-points): 6 s (bands at 4 k-points) and 9 s (bands at 137 k-points) on 4 vCPUs (AMD EPYC).", "Together these used 3.3 vCPU-minutes."]}}